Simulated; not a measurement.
{"molecule": "V(NEtMe)4", "what": "The cross section and rate for the ionisation of tetrakis(ethylmethylamido)vanadium by electrons, with its polarisability, in the gas", "formula": "C12H32N4V", "ligands": {"NEtMe": "ethylmethylamido"}, "about": "Each species is calculated as one molecule in vacuum, in its lowest form found. Molecules are chosen to fill series, and some have never been made.", "series": ["The ions of M(NEtMe)4, in the gas", "The ions of VX4, in the gas", "The ions of VCl₄₋ₙ(NEtMe)ₙ, in the gas", "The ions of V(NEtMe)ₙ, in the gas"], "method": {"structure": "The lowest form found of the neutral, a doublet, from starts that the learned potential OrbMol-v2 proposed. It was relaxed in ωB97X-D3(BJ), in PySCF.", "cross_section": "The binary-encounter-Bethe (BEB) model of Kim and Rudd (Phys. Rev. A 50, 3954), a formula with no fitted constant, on the binding and kinetic energies of Hartree–Fock orbitals from PySCF 2.15.1. Those are in def2-TZVP. The level with the largest share (24%) of the orbital that ωB97X-D3(BJ)'s ion lacks is moved to ωB97M-V's vertical ionisation energy, as is any that lies above that, and the others keep Hartree–Fock's energies, which are often too deep. The rates depend strongly on those levels, so they're rougher than the peak. It's the total over all the ions that a collision gives, but leaves out excitation followed by autoionisation. Orbitals of like energies are listed together. Atoms beyond Ne have that basis uncontracted, and SBKJC core potentials, after Huo and Kim (Chem. Phys. Lett. 319, 576). Ionisation from those cores is left out.", "on_G₀W₀'s_levels": "The same sum, on ωB97X-D3(BJ)'s orbitals in that basis, with their binding energies from PySCF's G₀W₀ (density-fitted, by analytic continuation), and with no level moved. Each estimates a band of the photoelectron spectrum, without spin–orbit coupling, though beyond about 20 eV a real band often breaks up into satellites. Levels that DFT puts deeper than 40 eV only keep DFT's energies, and are marked so. A level's make-up is Löwdin's, in the free atoms' orbitals. Each spin has levels of its own, which only roughly stand for the ion's multiplets.", "dipole_and_polarisability": "ωB97M-V without its VV10 term, in PySCF, with all electrons in x2c-TZVPPall and diffuse functions. The polarisability is the electronic part alone, from the dipole in small static fields."}, "checks_against_measurements": ["On 1 measured peak cross section of a transition metal's compound, BEB on Hartree–Fock's levels is off by 0.30 Å² (2.0%), but that is too few to judge. BEB on G₀W₀'s levels is off by 9.7%.", "The rates, and the cross sections away from the peak, aren't checked.", "On 23 measured first photoelectron bands of transition metals' compounds (mostly closed shells), G₀W₀ is off by a mean of 0.25 eV (2.6%) and at most 0.7 eV, which passes the limit of 5% that was set beforehand. Their deeper levels aren't checked.", "On 16 measured polarisabilities (of hydrides, halides, three metallocenes and OsO4), ωB97M-V is off by a mean of 0.31 Å³ (3.6%), which passes the limit of 6% that was set beforehand, as do its trends. It had no case like this one, so this counts as unchecked."], "vertical_ionisation_energy_eV": {"ωB97M-V": 6.76, "PBE0-D3(BJ)": 6.52, "r²SCAN-D4": 6.1, "B2GP-PLYP-D3(BJ)": 5.67}, "Hartree–Fock_orbitals_[binding_eV,kinetic_eV,electrons]": [[8.6, 45.8, 2], [9.0, 43.9, 3], [9.5, 41.9, 1], [10.2, 44.8, 2], [12.0, 40.2, 2], [12.1, 45.6, 4], [12.5, 43.6, 2], [12.8, 56.6, 1, "moved to the ionisation energy"], [13.1, 33.6, 7], [13.5, 51.3, 1], [13.7, 31.6, 7], [14.0, 56.1, 1], [14.5, 28.7, 7], [14.8, 32.8, 7], [15.1, 31.6, 1], [15.3, 38.8, 1], [15.8, 31.1, 6], [16.0, 30.3, 1], [16.1, 36.2, 1], [16.7, 29.5, 6], [17.1, 28.8, 5], [17.3, 43.8, 1], [17.4, 26.4, 1], [17.4, 29.8, 1], [17.9, 25.5, 2], [21.3, 38.1, 8], [24.3, 37.4, 8], [27.0, 37.3, 8], [31.9, 46.5, 8], [55.2, 74.7, 2], [57.4, 75.3, 2], [59.4, 75.5, 2], [88.9, 41.5, 1], [91.5, 41.6, 1], [305.6, 436.0, 24], [422.2, 601.9, 8]], "BEB_cross_section_Å²": {"8 eV": 0.138, "10 eV": 0.81, "12 eV": 2.04, "15 eV": 5.39, "20 eV": 14.6, "30 eV": 29.0, "50 eV": 41.5, "70 eV": 44.4, "100 eV": 43.7, "200 eV": 35.1, "500 eV": 20.8, "1000 eV": 12.6}, "its_peak": {"eV": 78, "Å²": 44.6}, "BEB_rate_coefficient_for_Maxwellian_electrons_m³_per_s": {"kT = 2 eV": {"value": 1.3e-15, "with_the_methods'_highest_and_lowest_ionisation_energies": [1.3e-15, 1.7e-15]}, "kT = 3 eV": {"value": 8.8e-15, "with_the_methods'_highest_and_lowest_ionisation_energies": [8.8e-15, 1e-14]}, "kT = 5 eV": {"value": 5.5e-14, "with_the_methods'_highest_and_lowest_ionisation_energies": [5.5e-14, 5.8e-14]}, "kT = 10 eV": {"value": 2.9e-13, "with_the_methods'_highest_and_lowest_ionisation_energies": [2.9e-13, 3e-13]}}, "on_G₀W₀'s_levels": {"G₀W₀_levels_[binding_eV,kinetic_eV,electrons,make-up]": [[7.2, 123.1, 1, "83% V 3d"], [7.6, 48.0, 4, "71% N 2p"], [7.8, 47.9, 1, "68% N 2p"], [8.1, 43.3, 1, "71% N 2p"], [8.9, 50.9, 2, "48% N 2p, 25% V 3d"], [10.6, 41.3, 2, "36% N 2p, 29% C 2p"], [10.6, 51.6, 4, "34% N 2p, 27% C 2p"], [11.1, 48.8, 2, "33% N 2p, 24% C 2p"], [12.1, 33.9, 8, "49% C 2p, 38% H 1s"], [12.7, 32.3, 8, "59% C 2p, 32% H 1s"], [13.6, 29.5, 8, "60% C 2p, 35% H 1s"], [13.6, 33.4, 6, "56% C 2p, 25% H 1s"], [13.9, 32.1, 2, "54% C 2p, 26% H 1s"], [14.4, 31.5, 8, "55% C 2p, 22% H 1s"], [15.3, 30.2, 8, "54% C 2p, 22% H 1s"], [15.6, 29.0, 4, "54% C 2p, 22% H 1s"], [15.8, 26.3, 2, "57% C 2p, 25% H 1s"], [16.2, 25.3, 2, "52% C 2p, 22% H 1s"], [18.8, 39.1, 8, "31% H 1s, 27% C 2p"], [21.3, 38.5, 8, "38% C 2s, 31% H 1s"], [23.5, 38.4, 8, "53% C 2s, 27% H 1s"], [26.7, 47.0, 8, "40% N 2s, 30% C 2s"], [47.3, 73.5, 2, "97% V 3p", "DFT's"], [48.8, 74.1, 4, "98% V 3p", "DFT's"], [75.9, 40.8, 2, "95% V 3s", "DFT's"], [279.6, 435.5, 24, "99% C 1s", "DFT's"], [391.2, 601.4, 8, "100% N 1s", "DFT's"]], "BEB_cross_section_Å²": {"8 eV": 0.218, "10 eV": 1.62, "12 eV": 3.5, "15 eV": 8.74, "20 eV": 20.3, "30 eV": 36.7, "50 eV": 49.8, "70 eV": 52.5, "100 eV": 50.9, "200 eV": 40.3, "500 eV": 23.6, "1000 eV": 14.3}, "its_peak": {"eV": 73, "Å²": 52.5}, "BEB_rate_coefficient_for_Maxwellian_electrons_m³_per_s": {"kT = 2 eV": 2.2e-15, "kT = 3 eV": 1.4e-14, "kT = 5 eV": 7.8e-14, "kT = 10 eV": 3.8e-13}, "agreement": "Its first level, at 7.22 eV, is 7% above ωB97M-V's vertical ionisation energy. Its peak is 18% above that on Hartree–Fock's levels, and its rate at kT = 3 eV is 56% above theirs."}, "in_ωB97M-V": {"dipole_moment_D": 0.14, "mean_polarisability_Å³": 34.5}, "atoms_in_ωB97X-D3(BJ)_Å": "V 0.000 0.000 0.000; C -0.356 -1.203 -3.852; C 0.378 -0.307 -2.852; N 0.522 -0.904 -1.532; C 1.516 -1.958 -1.460; H -1.365 -1.447 -3.485; H 0.181 -2.150 -4.019; H -0.456 -0.700 -4.827; H 1.375 -0.041 -3.258; H -0.176 0.639 -2.742; H 1.218 -2.856 -2.033; H 2.496 -1.622 -1.853; H 1.661 -2.267 -0.414; C -1.684 -0.552 3.320; C -0.286 -0.823 2.759; N -0.263 -1.230 1.362; C -0.869 -2.524 1.107; H -2.194 0.216 2.719; H -2.311 -1.457 3.317; H -1.622 -0.195 4.361; H 0.320 0.092 2.855; H 0.216 -1.598 3.374; H -0.374 -3.316 1.702; H -0.763 -2.783 0.043; H -1.947 -2.552 1.348; C 2.924 1.635 2.364; C 2.534 0.742 1.184; N 1.337 1.187 0.486; C 1.508 2.418 -0.263; H 3.174 2.656 2.036; H 3.806 1.227 2.885; H 2.097 1.705 3.088; H 3.385 0.680 0.475; H 2.356 -0.283 1.548; H 0.625 2.599 -0.895; H 1.626 3.298 0.397; H 2.395 2.374 -0.925; C -3.218 1.087 -2.199; C -2.667 0.288 -1.016; N -1.565 0.941 -0.326; C -1.948 2.111 0.440; H -4.027 0.532 -2.701; H -3.629 2.056 -1.878; H -2.426 1.283 -2.939; H -2.312 -0.691 -1.377; H -3.489 0.078 -0.301; H -1.109 2.437 1.072; H -2.813 1.904 1.102; H -2.227 2.963 -0.209", "run_times": ["ωB97X-D3(BJ) relaxations of a neutral species, with its vibrations, and its single points in four functionals and with spin–orbit coupling, and its ions at that structure, its Hartree–Fock orbitals and its dipole in small fields, in PySCF (49 atoms): 13,274 s on 32 vCPUs (AMD EPYC).", "ωB97X-D3(BJ) single points of a neutral and its cation, with the neutral's Hartree–Fock orbitals and G0W0 levels, in PySCF (49 atoms): 3,107 s on 32 vCPUs (AMD EPYC)."]}